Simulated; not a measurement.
{"series": "Cu in the voids of amorphous mononitrides", "what_changes": "the metal", "about": "These values are gathered from the members' own records, and the series may have further members that aren't given here. A pair of members is compared in the methods that have both. The methods disagree on it if two put it in opposite orders, each by more than any stated margin, and it's otherwise too close to tell if one is within that margin. Signs are counted likewise. A percentage is null where the mean size is within the margin. Agreement between methods doesn't show that they're right.", "quantities": [{"quantity": "the mean solution energy of an extra atom that was put into a void, against its element, in eV", "methods_and_checks": ["Plane-wave PAW DFT, on paths that a learned potential proposed, in cells of 100 to 120 atoms that learned potentials quenched. The other methods are single points on them, and PBEsol's and RPBE's are scaled to their own volumes. This missed its check. It rests on three loose measurements of Cu's activation energy, with a mark of 25% on average. The last probably includes the energy of solution, and our mean top over the element is 58% under it. We found no value that we could use for amorphous Ta–N, Ta–Si–N, Ti–Si–N, W–N or a carbide. In 32 scored cases in metallic glasses the same barrier was on average 53% off, and too low in all. So these single hops' barriers and rates shouldn't be taken for those of long-range diffusion. No solution energy was checked. Sites differ, so in nitrides and carbides a case's mean solution energy has a standard error of about 0.24 eV (34% of its typical size), and its mean barrier one of 0.23 eV (18%). In other hosts those are 0.16 eV (26%) and 0.18 eV (16%)."], "members": [{"member": "amorphous TiN", "note": "Its record has doubts on 1 of 4 places.", "r²SCAN": 1.27, "PBEsol": 1.0, "RPBE": 1.38}, {"member": "amorphous VN"}, {"member": "amorphous NbN", "note": "In 2 of 6 places it took a host atom's site. Its record has doubts on 4 of 6 places.", "r²SCAN": 0.52, "PBEsol": 0.24, "RPBE": 0.68}, {"member": "amorphous MoN", "note": "Its record has doubts on 1 of 6 places.", "PBEsol": 0.52}, {"member": "amorphous TaN", "PBEsol": 0.78, "RPBE": 1.17}, {"member": "amorphous WN", "note": "Its record has doubts on 1 of 6 places.", "PBEsol": 0.65}]}, {"quantity": "the mean barrier of the lowest single hop that was found from where it came to rest, in eV", "methods_and_checks": ["Plane-wave PAW DFT, on paths that a learned potential proposed, in cells of 100 to 120 atoms that learned potentials quenched. The other methods are single points on them, and PBEsol's and RPBE's are scaled to their own volumes. This missed its check. It rests on three loose measurements of Cu's activation energy, with a mark of 25% on average. The last probably includes the energy of solution, and our mean top over the element is 58% under it. We found no value that we could use for amorphous Ta–N, Ta–Si–N, Ti–Si–N, W–N or a carbide. In 32 scored cases in metallic glasses the same barrier was on average 53% off, and too low in all. So these single hops' barriers and rates shouldn't be taken for those of long-range diffusion. No solution energy was checked. Sites differ, so in nitrides and carbides a case's mean solution energy has a standard error of about 0.24 eV (34% of its typical size), and its mean barrier one of 0.23 eV (18%). In other hosts those are 0.16 eV (26%) and 0.18 eV (16%)."], "members": [{"member": "amorphous TiN", "note": "Its record has doubts on 1 of 4 places.", "r²SCAN": 1.23, "PBEsol": 1.28, "RPBE": 1.07}, {"member": "amorphous VN"}, {"member": "amorphous NbN", "note": "In 2 of 6 places it took a host atom's site. Its record has doubts on 4 of 6 places.", "r²SCAN": 2.08, "PBEsol": 2.1, "RPBE": 1.9}, {"member": "amorphous MoN", "note": "Its record has doubts on 1 of 6 places.", "r²SCAN": 1.0, "PBEsol": 0.96, "RPBE": 0.83}, {"member": "amorphous TaN", "r²SCAN": 1.7, "PBEsol": 1.71, "RPBE": 1.5}, {"member": "amorphous WN", "note": "Its record has doubts on 1 of 6 places.", "PBEsol": 0.98, "RPBE": 0.88}]}, {"quantity": "the mean energy at that hop's top, against the guest's element, in eV", "methods_and_checks": ["Plane-wave PAW DFT, on paths that a learned potential proposed, in cells of 100 to 120 atoms that learned potentials quenched. The other methods are single points on them, and PBEsol's and RPBE's are scaled to their own volumes. This missed its check. It rests on three loose measurements of Cu's activation energy, with a mark of 25% on average. The last probably includes the energy of solution, and our mean top over the element is 58% under it. We found no value that we could use for amorphous Ta–N, Ta–Si–N, Ti–Si–N, W–N or a carbide. In 32 scored cases in metallic glasses the same barrier was on average 53% off, and too low in all. So these single hops' barriers and rates shouldn't be taken for those of long-range diffusion. No solution energy was checked. Sites differ, so in nitrides and carbides a case's mean solution energy has a standard error of about 0.24 eV (34% of its typical size), and its mean barrier one of 0.23 eV (18%). In other hosts those are 0.16 eV (26%) and 0.18 eV (16%)."], "members": [{"member": "amorphous TiN", "note": "Its record has doubts on 1 of 4 places.", "r²SCAN": 2.5, "PBEsol": 2.28, "RPBE": 2.45}, {"member": "amorphous VN"}, {"member": "amorphous NbN", "note": "In 2 of 6 places it took a host atom's site. Its record has doubts on 4 of 6 places.", "r²SCAN": 2.6, "PBEsol": 2.33, "RPBE": 2.58}, {"member": "amorphous MoN", "note": "Its record has doubts on 1 of 6 places.", "r²SCAN": 1.67, "PBEsol": 1.48, "RPBE": 1.73}, {"member": "amorphous TaN", "r²SCAN": 2.78, "PBEsol": 2.49, "RPBE": 2.66}, {"member": "amorphous WN", "note": "Its record has doubts on 1 of 6 places.", "r²SCAN": 1.8, "PBEsol": 1.63, "RPBE": 1.97}]}]}